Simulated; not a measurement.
{"material": "P4/nmm LaOCl(001) on Fm-3m Au(100)", "what": "A dielectric film's permittivity, and the inverse capacitance of its ideal interface, calculated in r²SCAN+rVV10", "check_against_measurements": "The interface capacitance from this method failed its check against measurements, so it is only an ideal, abrupt interface's and shouldn't be taken for a real device's. On six measured capacitors it did worse than guessing, being about 60 m²/F too low for two of amorphous Al₂O₃, for which sapphire stood in, and from 7 too low to 9 too high for the others. The permittivities were far better than guessing, but also missed the bars that were set beforehand: the static one through a few crystals with soft modes, and the electronic one narrowly.", "cell": {"method": "Both lattices are from r²SCAN+rVV10 in VASP, and the electrode is strained to fit the film. This is the pair's smallest fit, whose faces needn't be those that would grow. The learned potential PET-MAD, with D3's dispersion, relaxed 32 placings and chose the endings and how the two lie. r²SCAN+rVV10 in our DFT code then relaxed the stack to 0.01 eV/Å, within any symmetry that it nearly had, and with the electrode's last 3 Å held where that potential left it. The DFT runs have no spin. It wasn't searched for unstable modes, and nothing tests whether the two would react.", "film": {"bulk_lattice_lengths_A": [4.099, 4.099, 6.889], "atoms": 30, "thickness_between_outer_atoms_A": 32.7, "plane_at_the_interface_before_relaxing": "1 Cl"}, "electrode": {"bulk_lattice_lengths_A": [4.112, 4.112, 4.112], "atoms": 10, "thickness_between_outer_atoms_A": 8.3, "plane_at_the_interface_before_relaxing": "2 Au", "strain_in_the_plane": "−0.3% and −0.3%"}, "shortest_distance_across": "2.84 Å, from the electrode's Au to the film's Cl"}, "definitions": "The permittivity is along the film's normal. For a film of thickness t, 1/C per area is t/(ε ε₀) plus this one interface's inverse capacitance, and a capacitor's other interface adds its own. t counts from where the film would begin if all its atoms had the density of its middle, and each Å by which that plane is moved into the film adds 11.29/ε m²/F. A negative value only means that the film acts thinner than t. The added oxide thickness is the same quantity in Å of SiO₂. The electrode's imperfect screening is included. A small part of that, the Fermi level's rise within its bands, was worked out from its levels outside the program. Here t counts from 1.87 Å above the electrode's highest atom. Our DFT code's own output counts t from the input's dielectric_boundary, midway between the two sides, and lacks that small part, so it prints another value.", "with_relaxed_ions": {"method": "r²SCAN+rVV10, on 6×6 k-points with 0.15 eV of Gaussian smearing. A charged sheet over the film draws in 3×10¹² electrons per cm², and the values come from a straight line through the potential's change in the film. The ions relax in its field, at 0 K, with the film free along its normal and in shear but clamped in its plane. Constant forces cancel those that the first relaxation left.", "program": "Our DFT code (PAW, 500 eV)", "known_error": "The permittivity was a median of 4% from measurements at room temperature, on 39 crystals, but four of the five measured above 30 came out 18 to 110% too high. The inverse capacitance failed its check, and in trials on about 40 stacks a thicker film, a tighter relaxation or an electrode's finer k-mesh moved it by up to 0.8 m²/F, but for one that then fell into another structure.", "errors_from_the_lines_bend_and_any_leak_alone": {"permittivity": 0.03, "inverse_capacitance_m2_per_F": 0.05}, "static_permittivity": 10.5, "inverse_interface_capacitance_m2_per_F": 2.1, "added_oxide_thickness_A": 0.7}, "with_frozen_ions": {"method": "r²SCAN+rVV10, on 6×6 k-points with 0.15 eV of Gaussian smearing. A charged sheet over the film draws in 3×10¹² electrons per cm², and the values come from a straight line through the potential's change in the film. The ions are frozen.", "program": "Our DFT code (PAW, 500 eV)", "known_error": "The permittivity was 5% too high on average, against 36 measured crystals. This inverse capacitance wasn't compared with measurements. A k-mesh twice as fine moved it by up to 0.3 m²/F on ten electrodes. VASP repeated it within 0.5 on five of the six stacks that had a value in both codes.", "errors_from_the_lines_bend_and_any_leak_alone": {"permittivity": 0.002, "inverse_capacitance_m2_per_F": 0.02}, "electronic_permittivity": 3.95, "inverse_interface_capacitance_m2_per_F": 2.8, "added_oxide_thickness_A": 1.0}, "bulk_crystal": {"method": "The dielectric response of the film's bulk crystal in r²SCAN+rVV10, along the film's normal, at 0 K and in a fixed cell", "program": "our DFT code", "known_error": "Against measurements, the electronic value was 5% too high on average (41 crystals). The static one was a median of 5% off (43), but up to 60% too high where a mode is soft, and over three times too high in rutile.", "pressure_at_this_lattice_GPa": 0.2, "static_permittivity": 10.5, "electronic_permittivity": 3.95}, "structure": {"about": "As relaxed above. The first 30 atoms are the film's.", "cell_in_the_plane_A": [[4.099, 0.0], [0.0, 4.099]], "symbols": "Cl La O O La Cl Cl La O O La Cl Cl La O O La Cl Cl La O O La Cl Cl La O O La Cl Au Au Au Au Au Au Au Au Au Au", "positions_A": "2.04 -0.01 49.79; -0.01 2.04 48.39; -0.01 -0.01 47.18; 2.04 2.04 47.18; 2.04 -0.01 45.97; -0.01 2.04 44.63; 2.04 -0.01 42.82; -0.01 2.04 41.49; -0.01 -0.01 40.27; 2.04 2.04 40.27; 2.04 -0.01 39.06; -0.01 2.04 37.73; 2.04 -0.01 35.92; -0.02 2.04 34.59; -0.02 -0.01 33.37; 2.03 2.04 33.37; 2.03 -0.01 32.16; -0.02 2.04 30.83; 2.03 0.00 29.02; -0.02 2.05 27.69; -0.02 0.00 26.47; 2.03 2.05 26.47; 2.03 0.00 25.26; -0.02 2.05 23.93; 2.02 0.00 22.12; -0.03 2.05 20.78; -0.03 4.10 19.57; 2.02 2.05 19.57; 2.02 0.00 18.36; -0.03 2.06 17.06; 3.95 2.17 6.00; 3.95 0.12 8.05; 3.96 2.17 10.13; 3.96 0.12 12.20; 3.96 2.17 14.23; 1.91 0.12 6.00; 1.90 2.17 8.05; 1.91 0.12 10.11; 1.91 2.17 12.20; 1.91 0.12 14.25"}, "run_times": ["structure search with the learned potential PET-MAD and D3 (40 atoms): 102 s on 16 vCPUs (AMD EPYC).", "r²SCAN+rVV10 relaxation of the stack in our DFT code (40 atoms): 106 s on 16 vCPUs (AMD EPYC).", "r²SCAN+rVV10 gating of the stack with frozen ions in our DFT code (40 atoms): 241 s on 16 vCPUs (AMD EPYC).", "r²SCAN+rVV10 gating of the stack with relaxed ions in our DFT code (40 atoms): 565 s on 16 vCPUs (AMD EPYC).", "r²SCAN+rVV10 dielectric response of the bulk crystal in our DFT code (6 atoms): 34 s on 16 vCPUs (AMD EPYC)."]}